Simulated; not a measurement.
{"material": "amorphous Ti₆₉Zr₂₅La₆ oxide", "family": "optical oxide films and glasses", "design": {"base": "Ti", "second": "La", "second_percent": 6, "third": "Zr", "third_percent": 25, "fourth": null, "fourth_percent": 0}, "nominal_atomic_percent": {"La": 2.02, "O": 66.33, "Ti": 23.23, "Zr": 8.42}, "method": "One cell of this glass, which learned potentials quenched from the melt and DFT then relaxed. One cell's values scatter about the glass's. Springs kept the hot anions from pairing. So fast a quench leaves more disorder than a real glass has, and the composition may really crystallise or unmix. VASP then calculated the cells in r²SCAN+rVV10 at one k-point, without spin. A cell counts as relaxed if no force is over 0.15 eV/Å. A learned potential proposes how the ions follow a strain or a field, and directions in which it slides are pinned. That can leave one cell's modulus a fifth too high. The moduli are Voigt's averages, an upper bound. Neighbours are counted within 1.32 times the cation's usual distance to its three nearest anions, and their means are over the cations. The mean bond length averages each kind of bond's median. The formation energy is from the elements' crystals and molecules, whose runs had their own cutoff and k-meshes, with no correction. The electrons' responses are plain r²SCAN's. The spectrum is of independent electrons on a finer mesh, with the empty bands raised by HSE06's shift. Tauc's line is fitted where α is 30,000 to 200,000 per cm, and no gap is given where it ends well below the cells' lowest transitions. The index is at 633 nm, from ε∞ in a finite field, with that spectrum's dispersion.", "check_against_measurements": {"summary": "Against measurements on dense films and bulk glasses of oxides and oxynitrides, this method's mean error, and its root-mean-square error in a change, were: density 1% low and 5% (45 cases); Young's modulus 18% low and 21% (29 cases); index 1% high and 3% (34 cases); dielectric constant κ 3% low and 37% (76 cases); Tauc gap 13% low and 23% (31 cases, and 1 with no value). Over amorphous materials of all sorts, they were 1% high and 2% for 50 bond lengths, and 1% high and 13% for 53 coordination numbers. No formation energy or thermal conductivity was compared.", "properties": {"density": {"bar": "met", "least_change_taken_as_resolved": "12%"}, "Young's modulus": {"bar": "missed, with an error in a change of 21% (23% among films), against a bar of 11% and 64% for predicting no change", "least_change_taken_as_resolved": "26%"}, "refractive index": {"bar": "missed, with an error in a change of 4.1% among films, against a bar of 3.5% and 19% for predicting no change", "least_change_taken_as_resolved": "7%"}, "dielectric constant κ": {"bar": "missed, with an error in a change of 37% (45% among films), against a bar of 15% and 90% for predicting no change", "least_change_taken_as_resolved": "57%"}, "Tauc gap": {"bar": "missed, with an error in a change of 23%, against a bar of 9% and 39% for predicting no change", "least_change_taken_as_resolved": "26%"}, "mean bond length": {"bar": "missed, with an error in a change of 2.7% among films, against a bar of 2% and 22% for predicting no change", "least_change_taken_as_resolved": "4%"}, "mean coordination number": {"bar": "missed, with an error in a change of 13% (15% among films), against a bar of 10% and 69% for predicting no change", "least_change_taken_as_resolved": "17%"}}}, "atoms_in_the_cell": {"La": 2, "O": 67, "Ti": 23, "Zr": 9}, "density_g_per_cm3": 4.451, "youngs_modulus_gpa": 114.879, "mean_coordination": 5.765, "mean_bond_length_angstrom": 2.031, "formation_energy_ev_per_atom": -3.432, "static_dielectric_constant": 24.184, "refractive_index": 2.286, "tauc_gap_ev": 4.36, "bulk_modulus_gpa": 99.792, "shear_modulus_gpa": 43.909, "electronic_dielectric_constant": 4.969, "hse06_gap_between_levels_at_gamma_ev": 4.458, "failures": [], "structure_from_the_learned_potential": {"cubic_cell_side_angstrom": 10.679, "positions_angstrom": {"La": [[2.272, 5.07, 6.686], [9.288, 5.054, 0.271]], "O": [[3.856, 4.154, 3.13], [8.537, 4.107, 8.614], [6.826, 3.424, 6.806], [10.117, 8.854, 4.864], [0.676, 6.514, 5.541], [0.908, 4.774, 2.365], [8.759, 6.965, 9.896], [9.334, 7.405, 6.969], [4.739, 9.036, 8.083], [6.658, 3.469, 3.229], [6.426, 0.281, 6.733], [5.889, 5.396, 4.678], [2.442, 1.659, 10.069], [2.441, 3.368, 1.145], [7.453, 3.461, 0.213], [6.709, 1.137, 2.227], [3.669, 5.242, 10.648], [5.572, 9.228, 1.775], [2.08, 8.984, 6.28], [4.645, 6.235, 7.342], [10.12, 9.981, 7.033], [7.822, 1.41, 8.969], [0.598, 0.677, 4.653], [7.179, 6.079, 6.992], [0.157, 3.883, 7.322], [9.691, 9.772, 9.699], [5.5, 4.516, 9.105], [5.317, 2.043, 8.722], [10.198, 6.947, 2.817], [8.998, 4.276, 2.674], [1.359, 4.017, 4.7], [4.195, 9.561, 4.595], [1.948, 9.629, 3.344], [5.565, 1.294, 4.637], [0.388, 3.606, 10.226], [7.747, 9.828, 4.574], [2.001, 9.794, 9.225], [3.664, 0.736, 6.61], [8.828, 1.714, 3.851], [2.821, 8.669, 0.591], [9.315, 1.714, 1.016], [7.162, 10.338, 10.579], [2.953, 6.994, 8.744], [3.419, 6.592, 5.098], [9.114, 1.895, 6.508], [8.014, 8.261, 1.747], [1.248, 1.221, 7.422], [8.072, 6.971, 4.386], [2.871, 6.654, 2.408], [2.591, 3.62, 8.484], [3.813, 0.145, 1.786], [4.932, 2.238, 0.897], [7.064, 5.825, 1.943], [5.952, 8.357, 5.799], [5.174, 7.273, 2.91], [4.281, 3.792, 6.174], [1.161, 0.218, 0.945], [7.521, 8.796, 8.0], [0.704, 2.105, 2.496], [9.771, 9.986, 2.686], [10.574, 1.353, 9.479], [8.953, 4.581, 5.195], [4.657, 10.609, 10.073], [5.746, 7.212, 10.381], [1.077, 6.493, 0.133], [3.057, 1.792, 3.841], [0.459, 7.989, 8.432]], "Ti": [[4.245, 5.911, 3.695], [7.636, 7.541, 6.205], [8.164, 2.404, 2.441], [1.793, 7.891, 9.722], [0.922, 2.16, 0.597], [0.272, 8.168, 6.279], [5.688, 0.21, 0.981], [5.777, 4.956, 6.469], [7.504, 5.131, 3.532], [7.058, 3.2, 9.207], [9.094, 8.257, 3.247], [4.702, 6.18, 9.36], [2.034, 3.225, 3.2], [9.144, 8.186, 8.75], [2.143, 5.49, 1.19], [0.631, 0.115, 2.735], [2.909, 10.566, 0.064], [6.067, 10.187, 5.086], [6.444, 7.526, 1.422], [0.95, 2.744, 8.484], [0.489, 10.555, 8.423], [8.825, 0.653, 10.265], [8.932, 3.617, 6.787]], "Zr": [[4.042, 8.157, 6.527], [4.972, 2.334, 2.966], [3.927, 3.185, 10.105], [6.201, 10.247, 8.655], [5.131, 2.016, 6.667], [10.519, 5.341, 4.061], [9.393, 0.307, 5.27], [3.634, 8.779, 2.506], [2.491, 0.098, 5.196]]}}, "structure_relaxed_by_dft": {"cubic_cell_side_angstrom": 10.687, "positions_angstrom": {"La": [[2.277, 5.083, 6.697], [9.3, 5.062, 0.276]], "O": [[3.864, 4.151, 3.132], [8.535, 4.113, 8.633], [6.841, 3.431, 6.793], [10.112, 8.859, 4.878], [0.667, 6.523, 5.566], [0.896, 4.779, 2.362], [8.755, 6.992, 9.927], [9.332, 7.418, 6.994], [4.76, 9.049, 8.079], [6.659, 3.464, 3.207], [6.45, 0.284, 6.727], [5.901, 5.395, 4.673], [2.437, 1.655, 10.092], [2.437, 3.369, 1.156], [7.473, 3.412, 0.228], [6.713, 1.126, 2.232], [3.65, 5.224, 10.633], [5.545, 9.203, 1.731], [2.074, 8.995, 6.289], [4.657, 6.239, 7.351], [10.111, 9.991, 7.047], [7.855, 1.41, 8.957], [0.587, 0.671, 4.666], [7.198, 6.072, 6.991], [0.147, 3.9, 7.332], [9.7, 9.79, 9.708], [5.512, 4.504, 9.116], [5.342, 2.024, 8.717], [10.203, 6.966, 2.825], [9.008, 4.263, 2.665], [1.369, 4.053, 4.701], [4.192, 9.554, 4.617], [1.958, 9.656, 3.341], [5.566, 1.288, 4.63], [0.385, 3.61, 10.244], [7.754, 9.827, 4.563], [2.001, 9.81, 9.236], [3.681, 0.747, 6.614], [8.828, 1.705, 3.846], [2.804, 8.689, 0.598], [9.368, 1.713, 1.024], [7.161, 10.375, 10.586], [2.947, 7.013, 8.74], [3.438, 6.598, 5.098], [9.125, 1.916, 6.512], [8.004, 8.288, 1.769], [1.24, 1.226, 7.424], [8.085, 6.972, 4.394], [2.895, 6.651, 2.389], [2.587, 3.614, 8.487], [3.825, 0.151, 1.802], [4.941, 2.233, 0.889], [7.09, 5.824, 1.937], [5.975, 8.361, 5.809], [5.198, 7.273, 2.926], [4.294, 3.804, 6.186], [1.152, 0.22, 0.945], [7.522, 8.824, 8.033], [0.719, 2.099, 2.506], [9.774, 10.002, 2.699], [10.584, 1.363, 9.482], [8.958, 4.578, 5.182], [4.653, 10.616, 10.09], [5.738, 7.186, 10.393], [1.091, 6.49, 0.122], [3.041, 1.801, 3.858], [0.454, 8.02, 8.433]], "Ti": [[4.255, 5.907, 3.694], [7.65, 7.542, 6.195], [8.177, 2.397, 2.425], [1.781, 7.903, 9.729], [0.9, 2.158, 0.604], [0.27, 8.179, 6.298], [5.689, 0.207, 0.992], [5.788, 4.965, 6.465], [7.515, 5.111, 3.526], [7.072, 3.186, 9.224], [9.095, 8.281, 3.258], [4.701, 6.164, 9.36], [2.037, 3.237, 3.199], [9.134, 8.208, 8.763], [2.148, 5.484, 1.188], [0.635, 0.114, 2.741], [2.906, 10.571, 0.069], [6.076, 10.188, 5.092], [6.452, 7.525, 1.423], [0.941, 2.754, 8.49], [0.488, 10.568, 8.429], [8.838, 0.662, 10.268], [8.929, 3.635, 6.793]], "Zr": [[4.046, 8.169, 6.537], [4.964, 2.319, 2.96], [3.922, 3.171, 10.106], [6.198, 10.289, 8.675], [5.152, 2.023, 6.656], [10.53, 5.356, 4.064], [9.39, 0.309, 5.278], [3.641, 8.774, 2.519], [2.485, 0.106, 5.211]]}}, "run_times": ["melt and quench on the learned potential PET-MAD-S 1.6 (with VASP's single points, to correct its pressure), 6 runs (98 to 101 atoms): 7,456 to 11,987 s each on 4 vCPUs (AMD EPYC).", "r²SCAN+rVV10 relaxation in VASP, 6 runs (98 to 101 atoms): 386 to 1,122 s each on 16 vCPUs (AMD EPYC, Intel Xeon).", "r²SCAN response to a field in VASP, 4 runs (98 to 101 atoms): 1,603 to 4,363 s each on 16 vCPUs (AMD EPYC, Intel Xeon).", "r²SCAN+rVV10 force constants in VASP, 4 runs (98 to 101 atoms): 667 to 1,077 s each on 16 vCPUs (AMD EPYC, Intel Xeon).", "r²SCAN+rVV10 elastic constants in VASP, 6 runs (98 to 101 atoms): 1,046 to 3,351 s each on 16 vCPUs (AMD EPYC, Intel Xeon).", "HSE06 levels in VASP, 4 runs (98 to 101 atoms): 231 to 362 s each on 16 vCPUs (AMD EPYC, Intel Xeon).", "r²SCAN optical spectrum in VASP, 4 runs (98 to 101 atoms): 1,080 to 1,427 s each on 16 vCPUs (AMD EPYC)."]}